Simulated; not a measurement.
{"material": "amorphous SiO₂/largely crystalline HfO₂ with an oxide layer of 50% Gd and 50% Zr", "family": "dipole layers between amorphous silica and largely crystalline hafnia", "design": {"dopant": "Gd", "codopant": "Zr", "share": 50}, "added_cations_1e14_per_cm2": {"Gd": 3.63, "Zr": 3.63}, "method": "Learned potentials made this structure. NEP89 quenched the two films, and PET-MAD relaxed them, and then, with every mass set to 25 u, melted the middle of the stack at 5000 K, held it at 3200 K for 4.5 ps, cooled it to 1400 K in 9 ps and then to 100 K, and relaxed it. r²SCAN in VASP at 420 eV (PAW, Γ point, dipole correction) then relaxed it for up to 12 steps, towards 0.12 eV/Å. Atoms tagged 0 stayed where the potentials put them, and those tagged 2 moved as one body. A threshold shift is the vacuum step of a blank, which is the same stack with a layer of HfO₂, less this stack's. The learned potential is poor for open 4f shells, so it melted Y in place of Gd, and only the DFT relaxation tells the two apart. There Gd is trivalent, with its 4f electrons held in the core, so their levels are left out of the gap. Our DFT code has no PAW file of Eu, Gd or Yb with 4f in the core, so VASP calculated these cells. The undoped ones are our DFT code's.", "check_against_measurements": "This method missed its check: for six elements, differences between mean shifts were 0.32 V off, where 0.25 was allowed and predicting no change gives 0.44. That supports a large change's direction, and not its size. The other quantities are unchecked. Measured with Gd alone, in other stacks: about −0.35 V from a cap of unknown dose, though +0.11 V without the gate's silicon overlayer (Caraveo-Frescas et al., Applied Physics Letters, 2012). No measured shift was compared for Zr.", "limits": "There is no silicon channel, gate metal or fixed charge, and the layer was put at the interface by hand. The potentials have no explicit long-range electrostatics. PET-MAD's energies favour large dipoles more than r²SCAN's do, so it probably exaggerates differences between layers. The slab's free faces can set its gap. The melt's height is fixed by an assumed volume for each oxide, which the added thickness mostly repeats.", "note": "This is one small glass. Its step scatters from glass to glass by 0.6 to 1.2 V, depending on the layer, so only the mean of many is a prediction. A state's shares are of its weight inside VASP's PAW spheres, and another division would give other shares.", "zero_of_the_shifts": "The blank only adds HfO₂ to HfO₂, which should shift nothing, yet its vacuum step lies 0.26 ± 0.05 V from that of the stack with no layer, for an unknown cause. So the zero of these shifts is unsure by about that much, and those from the blank were mostly more negative than the measured ones. This layer's mean shift is negative from the blank and positive from the stack with no layer, so the calculation doesn't show which way it moves a threshold.", "threshold_shift_of_all_cells_V": {"mean": -0.202, "standard_error": 0.063, "cells": 128, "mean_from_the_stack_with_no_layer": 0.063}, "r2SCAN": {"vacuum_step_hafnia_less_silica_eV": -1.109, "slab_gap_eV": 4.135, "highest_filled_state_shares": {"O": 0.98, "Si": 0.01, "Hf": 0.0, "Gd": 0.01, "Zr": 0.0}, "lowest_empty_state_shares": {"O": 0.14, "Si": 0.0, "Hf": 0.56, "Gd": 0.03, "Zr": 0.27}, "threshold_shift_V": -0.286, "largest_force_left_eV_per_angstrom": 0.151, "dopants": {"Gd": {"effective_coordination_number": 4.87, "oxygen_bond_angstrom": 2.272, "share_of_its_oxygens_on_Si": 0.41, "share_of_its_oxygens_on_Hf": 0.59}, "Zr": {"effective_coordination_number": 5.08, "oxygen_bond_angstrom": 2.067, "share_of_its_oxygens_on_Si": 0.47, "share_of_its_oxygens_on_Hf": 0.42}}, "Si_O_Si_bridges": 40, "oxygens_on_one_Si": 16, "O_O_bonds": 0}, "structure_from_the_learned_potentials": {"cell_angstrom": [10.5, 10.5, 29.0], "elements": "O O Si O Si O O O O O Si Si O O O O O O O Si O O Si O O O O O Si O O O O Si O Si O Si O O Si O O O Si O O O Si O Si Si Si Si Si O O O O O O O O O Si Si Si Si O Si O Si O O O Hf O O O O O O O Hf Hf O O O O O Hf Hf O O O O O O Hf Hf O O Hf O Hf O O Hf Hf O Hf Hf O O Hf O Hf O O Hf O O O O O O Hf O Hf O O Hf O O O Hf O Hf Hf O O Hf Hf O O O Gd Gd O O O Zr Gd O O Zr O O O O O Gd O O Zr Zr", "tags": "1110110010000111110001001100101010111010100110110100000000110000011111112122121211122221112122111121111112211221122212222121222211221112112221121111111111111111111111", "positions_angstrom": [[1.965, 3.523, 12.151], [10.241, 4.681, 9.43], [2.209, 0.566, 9.4], [2.556, 7.418, 8.603], [1.392, 2.055, 11.969], [7.81, 2.605, 12.982], [2.048, 0.667, 7.776], [3.734, 3.728, 5.842], [1.661, 9.551, 9.78], [0.396, 8.59, 7.558], [4.088, 7.032, 8.252], [5.14, 9.681, 6.723], [4.251, 5.845, 7.165], [2.162, 0.914, 12.896], [5.082, 2.323, 11.656], [8.073, 7.819, 12.045], [0.278, 7.302, 9.848], [2.587, 6.556, 11.733], [7.866, 5.01, 7.453], [4.957, 4.532, 6.527], [5.914, 10.472, 7.925], [8.352, 10.438, 8.998], [1.022, 4.642, 8.416], [4.654, 8.32, 7.462], [6.455, 0.844, 10.192], [6.591, 8.605, 10.072], [7.579, 8.41, 7.754], [7.849, 2.363, 8.192], [8.928, 1.644, 12.24], [9.134, 9.117, 5.681], [10.409, 2.097, 12.638], [1.551, 3.405, 7.504], [6.937, 4.011, 9.904], [1.189, 8.236, 8.906], [8.607, 0.132, 12.57], [9.795, 6.059, 10.186], [6.259, 0.859, 14.322], [7.139, 3.821, 8.272], [4.156, 4.679, 11.513], [9.204, 5.132, 5.31], [3.304, 5.694, 10.546], [6.347, 9.361, 5.648], [3.873, 10.435, 6.05], [2.302, 4.975, 9.431], [6.817, 2.426, 14.335], [7.524, 7.031, 5.567], [8.299, 6.53, 9.761], [1.382, 1.562, 10.383], [2.306, 0.413, 6.192], [3.774, 0.766, 9.772], [7.704, 5.474, 5.905], [7.001, 9.549, 8.748], [0.225, 5.644, 5.698], [2.143, 3.384, 5.962], [7.676, 8.526, 6.128], [5.615, 3.677, 7.743], [6.231, 4.824, 5.498], [2.024, 1.841, 5.459], [4.504, 6.475, 9.69], [8.803, 2.004, 10.653], [0.423, 7.21, 5.242], [0.58, 5.734, 7.292], [1.295, 9.807, 5.526], [1.266, 4.502, 5.133], [0.193, 8.676, 5.966], [7.199, 7.217, 10.727], [8.85, 6.594, 12.896], [7.873, 1.399, 9.509], [9.778, 5.829, 11.797], [0.61, 7.061, 14.786], [5.553, 7.899, 18.063], [4.954, 0.937, 10.892], [9.205, 6.914, 22.032], [4.016, 8.292, 20.054], [7.456, 9.666, 23.806], [5.708, 8.378, 23.426], [5.903, 2.55, 18.188], [2.21, 4.394, 21.842], [2.348, 8.008, 18.215], [3.959, 1.984, 23.865], [7.582, 2.514, 15.783], [3.767, 5.595, 20.237], [3.42, 9.996, 14.69], [9.212, 3.135, 23.43], [0.457, 0.55, 22.332], [5.713, 4.386, 21.846], [0.461, 1.984, 23.859], [4.029, 3.044, 19.883], [0.458, 0.363, 20.156], [7.814, 3.081, 19.583], [9.206, 8.378, 23.424], [9.104, 9.774, 19.74], [3.953, 9.668, 23.8], [7.457, 7.226, 23.853], [4.017, 0.304, 20.144], [0.943, 1.702, 16.2], [5.55, 5.346, 18.382], [7.71, 8.38, 19.243], [7.457, 5.795, 22.326], [7.904, 2.183, 17.708], [7.36, 0.231, 20.24], [9.224, 5.92, 18.311], [5.752, 9.423, 19.634], [9.694, 3.253, 17.742], [2.236, 9.444, 19.706], [3.954, 7.228, 23.852], [3.957, 4.423, 23.798], [2.265, 4.15, 19.727], [0.612, 1.601, 18.385], [0.453, 9.669, 23.797], [3.956, 5.797, 22.326], [7.217, 6.594, 18.276], [7.441, 5.52, 20.154], [7.461, 1.982, 23.867], [3.958, 0.55, 22.338], [0.459, 4.425, 23.794], [0.591, 6.864, 18.332], [5.711, 9.636, 21.848], [2.208, 6.916, 22.028], [5.712, 3.132, 23.433], [2.21, 1.664, 22.044], [2.144, 5.433, 18.03], [5.707, 6.91, 22.036], [0.208, 8.459, 19.48], [2.205, 9.64, 21.842], [9.21, 4.389, 21.843], [2.21, 3.136, 23.428], [5.71, 1.661, 22.051], [4.061, 1.551, 18.386], [9.175, 0.622, 18.143], [9.208, 1.665, 22.046], [7.459, 0.547, 22.339], [0.58, 5.624, 20.144], [0.502, 3.045, 19.901], [6.085, 8.324, 14.441], [2.206, 8.38, 23.422], [5.469, 10.499, 17.991], [5.886, 3.94, 19.739], [0.456, 5.799, 22.32], [7.462, 4.422, 23.801], [9.201, 9.64, 21.846], [9.375, 4.375, 19.676], [2.518, 1.351, 15.025], [0.458, 7.229, 23.848], [0.358, 7.089, 16.384], [5.88, 3.717, 13.967], [1.212, 3.995, 16.28], [6.78, 9.654, 12.798], [4.23, 5.893, 14.369], [7.053, 6.235, 16.346], [4.8, 10.126, 11.871], [6.166, 6.26, 14.626], [2.82, 9.19, 12.815], [4.007, 1.398, 16.336], [1.619, 8.076, 14.113], [6.099, 4.102, 11.759], [2.24, 0.32, 18.274], [6.239, 6.2, 11.473], [1.134, 5.506, 14.525], [7.733, 5.606, 13.486], [9.657, 7.289, 14.078], [5.207, 10.035, 15.814], [2.625, 3.353, 14.78], [2.27, 2.882, 18.062], [3.94, 6.806, 18.653], [2.785, 4.962, 13.325]]}, "structure_after_r2SCAN": {"cell_angstrom": [10.5, 10.5, 29.0], "elements": "O O Si O Si O O O O O Si Si O O O O O O O Si O O Si O O O O O Si O O O O Si O Si O Si O O Si O O O Si O O O Si O Si Si Si Si Si O O O O O O O O O Si Si Si Si O Si O Si O O O Hf O O O O O O O Hf Hf O O O O O Hf Hf O O O O O O Hf Hf O O Hf O Hf O O Hf Hf O Hf Hf O O Hf O Hf O O Hf O O O O O O Hf O Hf O O Hf O O O Hf O Hf Hf O O Hf Hf O O O Gd Gd O O O Zr Gd O O Zr O O O O O Gd O O Zr Zr", "tags": "1110110010000111110001001100101010111010100110110100000000110000011111112122121211122221112122111121111112211221122212222121222211221112112221121111111111111111111111", "positions_angstrom": [[1.924, 3.71, 11.974], [10.228, 4.662, 9.406], [2.203, 0.584, 9.38], [2.556, 7.418, 8.603], [1.408, 2.22, 11.868], [7.822, 2.67, 12.89], [2.048, 0.667, 7.776], [3.734, 3.728, 5.842], [1.67, 9.562, 9.785], [0.396, 8.59, 7.558], [4.088, 7.032, 8.252], [5.14, 9.681, 6.723], [4.251, 5.845, 7.165], [2.23, 1.124, 12.792], [5.054, 2.422, 11.497], [8.104, 7.8, 11.988], [0.251, 7.298, 9.811], [2.608, 6.663, 11.655], [7.866, 5.01, 7.453], [4.957, 4.532, 6.527], [5.914, 10.472, 7.925], [8.364, 10.427, 8.993], [1.022, 4.642, 8.416], [4.654, 8.32, 7.462], [6.5, 0.849, 10.206], [6.59, 8.63, 10.077], [7.579, 8.41, 7.754], [7.849, 2.363, 8.192], [8.99, 1.727, 12.202], [9.134, 9.117, 5.681], [10.449, 2.249, 12.585], [1.551, 3.405, 7.504], [6.975, 4.055, 9.893], [1.189, 8.236, 8.906], [8.737, 0.21, 12.563], [9.778, 6.049, 10.141], [6.293, 0.903, 14.153], [7.139, 3.821, 8.272], [4.158, 4.755, 11.495], [9.204, 5.132, 5.31], [3.301, 5.743, 10.507], [6.347, 9.361, 5.648], [3.873, 10.435, 6.05], [2.306, 5.001, 9.406], [6.8, 2.47, 14.221], [7.524, 7.031, 5.567], [8.265, 6.511, 9.744], [1.383, 1.62, 10.321], [2.306, 0.413, 6.192], [3.778, 0.796, 9.693], [7.704, 5.474, 5.905], [7.001, 9.549, 8.748], [0.225, 5.644, 5.698], [2.143, 3.384, 5.962], [7.676, 8.526, 6.128], [5.615, 3.677, 7.743], [6.231, 4.824, 5.498], [2.024, 1.841, 5.459], [4.538, 6.478, 9.667], [8.866, 2.024, 10.603], [0.423, 7.21, 5.242], [0.58, 5.734, 7.292], [1.295, 9.807, 5.526], [1.266, 4.502, 5.133], [0.193, 8.676, 5.966], [7.18, 7.222, 10.708], [8.832, 6.529, 12.812], [7.913, 1.4, 9.496], [9.81, 5.807, 11.746], [0.554, 7.295, 14.579], [5.564, 8.441, 17.592], [4.951, 1.01, 10.804], [9.262, 7.312, 21.665], [4.11, 8.704, 19.683], [7.513, 10.065, 23.438], [5.765, 8.776, 23.058], [5.796, 3.12, 17.841], [2.267, 4.792, 21.475], [2.362, 8.377, 17.926], [4.017, 2.382, 23.497], [7.534, 2.589, 15.67], [3.877, 5.964, 19.871], [3.344, 10.112, 14.609], [9.269, 3.533, 23.063], [0.514, 0.948, 21.964], [5.771, 4.784, 21.478], [0.518, 2.382, 23.492], [4.026, 3.44, 19.596], [0.509, 0.721, 19.834], [7.711, 3.476, 19.313], [9.263, 8.777, 23.057], [9.179, 10.09, 19.417], [4.01, 10.066, 23.432], [7.514, 7.624, 23.485], [4.124, 0.695, 19.746], [0.896, 1.94, 15.983], [5.61, 5.867, 18.012], [7.718, 8.769, 18.928], [7.514, 6.193, 21.958], [7.705, 2.302, 17.609], [7.453, 0.657, 19.884], [9.261, 6.256, 17.996], [5.842, 9.874, 19.282], [9.586, 3.464, 17.528], [2.277, 9.818, 19.366], [4.012, 7.626, 23.484], [4.014, 4.821, 23.43], [2.289, 4.521, 19.393], [0.58, 1.922, 18.094], [0.51, 10.067, 23.429], [4.013, 6.195, 21.958], [7.301, 7.011, 17.935], [7.463, 5.936, 19.796], [7.519, 2.38, 23.499], [4.015, 0.948, 21.97], [0.516, 4.823, 23.426], [0.639, 7.198, 18.083], [5.768, 10.035, 21.48], [2.265, 7.314, 21.66], [5.769, 3.53, 23.065], [2.267, 2.062, 21.676], [2.17, 5.791, 17.737], [5.764, 7.308, 21.668], [0.266, 8.816, 19.194], [2.262, 10.038, 21.474], [9.267, 4.787, 21.475], [2.268, 3.534, 23.061], [5.768, 2.059, 21.683], [4.098, 1.991, 18.082], [9.231, 0.872, 17.86], [9.265, 2.063, 21.679], [7.516, 0.945, 21.971], [0.597, 5.972, 19.818], [0.534, 3.422, 19.569], [6.017, 8.461, 14.174], [2.264, 8.778, 23.054], [5.886, 11.116, 17.71], [5.834, 4.445, 19.39], [0.514, 6.197, 21.953], [7.519, 4.821, 23.433], [9.259, 10.038, 21.478], [9.357, 4.672, 19.313], [2.499, 1.492, 14.891], [0.515, 7.627, 23.48], [0.409, 7.43, 16.168], [5.805, 3.699, 13.827], [1.116, 4.256, 16.047], [6.843, 9.756, 12.584], [4.249, 6.025, 14.31], [7.171, 6.624, 16.032], [4.792, 10.226, 11.789], [6.171, 6.459, 14.375], [2.801, 9.351, 12.646], [4.056, 1.61, 16.087], [1.32, 8.421, 13.787], [6.106, 4.152, 11.741], [2.278, 0.677, 17.968], [6.175, 6.291, 11.507], [1.223, 5.796, 14.344], [7.704, 5.507, 13.327], [9.52, 7.227, 14.052], [5.233, 10.128, 15.681], [2.573, 3.503, 14.606], [2.3, 3.212, 17.761], [4.001, 7.232, 18.296], [2.842, 5.054, 13.224]]}, "run_times": ["melt and quench of 2 cells with the learned potential PET-MAD, 64 runs (166 atoms): 2,068 to 4,930 s each on 4 vCPUs (AMD EPYC, Intel Xeon).", "r²SCAN relaxation in VASP, 128 runs (166 atoms): 1,004 to 11,550 s each on 16 vCPUs (AMD EPYC, Intel Xeon).", "HSE06 single point in VASP, 4 runs (166 atoms): 1,607 to 2,056 s each on 16 vCPUs (AMD EPYC, Intel Xeon)."]}